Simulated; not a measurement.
{"property": "core-level binding energies and their shifts (XPS)", "surface": "amorphous HfO₂ with 6.7 OH per nm²", "species": "Mo(CO)6 (hexacarbonylmolybdenum), adsorbed whole. No atom of it is within bonding distance of the surface. It accepts 1 hydrogen bond.", "structure_from": "r²SCAN+rVV10 in our DFT code relaxed it, after a search with a learned potential. It's the lowest structure found in which the adsorbate stays whole, and its reactions, which may lead lower, weren't searched for. In that functional it lies at -0.75 eV from the clean slab and the free adsorbate.", "series": ["Core levels after adsorption of the metal carbonyls on amorphous HfO₂ with 6.7 OH per nm², changing the metal", "Core levels after adsorption of compounds of Mo on amorphous HfO₂ with 6.7 OH per nm², changing the ligands", "Core levels after adsorption of Mo(CO)6 on hydroxylated amorphous oxides, changing the oxide", "Core levels after adsorption of Mo(CO)6 on hydroxylated HfO₂, changing its form and face"], "slab": "The slab was cut from a glass that the learned potential PET-MAD-S 1.6 quenched from the melt, and that r²SCAN+rVV10 relaxed to zero stress. Its lower part is held, and carries three split water molecules. That potential placed the water, and annealed the slab, and r²SCAN+rVV10 then chose among several forms. Here its cell has 69 O, 28 Hf, 14 H, Mo and 6 C in all, on 1.19 nm², which makes 0.84 of the added species per nm². This is one patch of 1.2 nm² of one glass, whose sites differ from each other and from other patches'.", "definition": "A binding energy is the energy that takes one electron out of that atom's core shell, with the other electrons relaxed and the nuclei held, as in the main line of an X-ray photoelectron spectrum (XPS). It counts from the clean face's vacuum level, with the substrate's own lines held where they are on the clean face, as spectra are aligned in practice. A measured spectrum counts from the sample's Fermi level, and so lies several eV lower, so it's the distances between the lines here, the substrate's included, that compare with one. A shift is this line less the other, so that a positive one is a higher binding energy. Its initial-state part is the change in the depth of the shell's Kohn–Sham level without a hole, and its final-state part is the rest, which is negative where the hole is better screened. Satellites, multiplets and vibrations are left out.", "method": "Plane-wave PAW DFT in VASP 6.6.1, in r²SCAN, HSE06 and PBEsol, all on that one structure, with a cutoff of 450 eV, real-space projectors, Gaussian smearing of 0.05 eV, the Γ point, and the Coulomb kernel cut off across the vacuum. The PAW files are O, Hf_sv_GW, H, Mo_sv and C. Each energy is the difference of two self-consistent total energies, with and without the hole (ΔSCF). The hole is spherical and has no spin, and the rest of the core is frozen. The runs have no spin. The electron leaves the slab. Our own classical correction turns the thin slab, with a hole in every cell, into a thick solid with one hole. It treats the hole as a charge in a layered dielectric (after Komsa and Pasquarello, Phys. Rev. Lett. 110, 095505, 2013), whose permittivity is the slab's own answer to a field in r²SCAN. With a hole the bands' fillings are held, with few or no empty bands, so VASP's warnings of too few bands and of their order are expected. The energy is minimised until a step gains under 3 meV, or for at most 16 steps (twice, if those still gain over 30), in PBEsol from the ground state's orbitals, and then in each other functional from the last one's. That aims at the state which grows out of the ground state, though where the hole pulls an empty level down, electrons can drift into it. Charges are Bader's, from critic2, and count the hole's own. They're only a rough guide to a shift, since a hole makes its atom's basin swell, and the border between two atoms of one element moves easily. So a species' gain of Bader electrons overstates what the hole draws from the slab, most of all where its atom is bonded to the surface. A bond here is a distance within about 0.4 Å of the sum of two covalent radii.", "scale": "", "known_errors": "Our lab check was on OH, water and small molecules on oxides, half of them on TiO₂. r²SCAN missed 14 measured shifts between two lines of one element in one sample by 0.30 eV on average, or 11% of their mean size (HSE06 by 0.31 eV and PBEsol by 0.29 eV), and by 1.1 at most, and had the right sign in 14 of the 14 of 0.2 eV or more. It missed 4 distances between lines of unlike elements by 0.34 eV on average, or 0.16% (HSE06 by 0.26 eV and PBEsol by 0.53 eV), and by 0.5 at most. That met our own marks. It had no case like this one, with such a species on this sort of substrate, so these values' errors may be larger. A transition metal's own line in a compound is less sure: r²SCAN missed 6 measured shifts of Ti, Cr, Fe and Co between gases by 0.45 eV on average, or 18% (HSE06 by 0.30 eV). The scale of Mo and Hf is set in a metallic crystal, and carries over to other materials less well. On such scales r²SCAN's binding energies of gases were off from measurements by -0.1 to +0.1 eV for Sn, -1.2 to -0.3 eV for Ti, -1.1 to -0.3 eV for Cr, +0.3 to +0.4 eV for Fe and +0.2 to +0.9 eV for Co (at most 0.3%), and no other element was tested. A distance between such a line and another element's has that error too, and shifts between like compounds should be surer. On the molecules by which we chose the PAW files, r²SCAN's shifts differed on average from those of all-electron PySCF, whose whole core relaxes, by 0.17 eV for Mo (3%; 4 molecules; 0.04 eV in the final-state part alone), 0.03 eV for O (2%; 8 molecules; 0.05 eV in the final-state part alone), 0.05 eV for C (1%; 10 molecules; 0.03 eV in the final-state part alone) and 0.04 eV for Hf (2%; 3 molecules; 0.25 eV in the final-state part alone). In tests on a few insulators and semiconductors, a line moved by 0.03 eV on average and 0.16 at most with the holes twice as far apart, at the same coverage (21 holes, in PBEsol); by 0.03 eV on average and 0.10 at most with a thicker slab (9 holes, in PBEsol); by 0.01 eV on average and 0.08 at most with a finer k-mesh (15 holes, in PBEsol); by 0.03 eV on average and 0.13 at most with a cutoff of 600 eV and exact projectors (9 holes, in r²SCAN). Between our thin slabs of one compound, the distance of the substrate's own lines from each other varies by up to about 0.4 eV (0.7 in SrTiO₃). No shift of a surface species from a free molecule was checked against measurements, and such a one also has the error of the face's vacuum level. The lines are for this coverage, and include the field of the species in the other cells. In three PBEsol tests outside metals, a quarter of the coverage moved a line by 0.14 to 0.37 eV, or 14 to 27% of the species' change to the vacuum level. A line also depends on its structure: bonds 0.02 Å shorter moved one molecule's Hf 4f by 0.22 eV.", "substrate": {"about": "Its own lines are of a hole on one atom near the clean slab's middle, which is only 6 Å under its outermost atoms, moved by their initial-state shifts to the mean of that element's atoms there.", "binding_energy_eV": {"Hf 4f7/2": {"r²SCAN": 20.53, "HSE06": 20.5, "PBEsol": 20.19}, "O 1s": {"r²SCAN": 534.35, "HSE06": 534.35, "PBEsol": 534.51}}, "standard_deviation_of_those_atoms'_levels_in_r²SCAN_eV": {"Hf": 0.2, "O": 0.3}, "electronic_permittivity_in_the_slab's_middle_in_r²SCAN": 4.4, "change_of_the_vacuum_level_from_the_clean_face's_in_r²SCAN_eV": -0.02}, "lines": [{"line": "Mo 3d5/2", "atom": "Mo1", "which_is": "Mo in Mo(CO)6 (which has no bond to the surface), bonded to 6 C", "atoms_like_it_with_itself": 1, "bond_lengths_ang": {"C": [2.04, 2.05, 2.05, 2.05, 2.06, 2.07]}, "height_over_the_clean_face's_outermost_heavy_atom_ang": 1.1, "binding_energy_eV": {"r²SCAN": 234.0, "HSE06": 234.02, "PBEsol": 233.87}, "shifts": [{"from": "free Mo(CO)6's Mo bonded to 6 C", "eV": {"r²SCAN": -0.85, "HSE06": -0.82, "PBEsol": -0.93}, "initial-state_part_in_r²SCAN_eV": 0.03, "final-state_part_in_r²SCAN_eV": -0.88}], "in_r²SCAN": {"bader_charge_without_and_with_the_hole_e": [1.4, 1.12], "species'_gain_of_bader_electrons_with_the_hole": 0.05, "correction_for_the_hole's_images_already_included_eV": 3.1}}, {"line": "O 1s", "atom": "O2", "which_is": "O in Mo(CO)6 (which has no bond to the surface), bonded to C", "atoms_like_it_with_itself": 6, "bond_lengths_ang": {"C": [1.14]}, "height_over_the_clean_face's_outermost_heavy_atom_ang": -1.5, "binding_energy_eV": {"r²SCAN": 538.79, "HSE06": 538.8, "PBEsol": 538.71}, "shifts": [{"from": "the substrate's own line", "eV": {"r²SCAN": 4.44, "HSE06": 4.45, "PBEsol": 4.19}, "initial-state_part_in_r²SCAN_eV": 3.86, "final-state_part_in_r²SCAN_eV": 0.58}, {"from": "free Mo(CO)6's O bonded to C", "eV": {"r²SCAN": -1.0, "HSE06": -1.0, "PBEsol": -1.09}, "initial-state_part_in_r²SCAN_eV": 0.04, "final-state_part_in_r²SCAN_eV": -1.04}], "in_r²SCAN": {"bader_charge_without_and_with_the_hole_e": [-1.17, -0.71], "species'_gain_of_bader_electrons_with_the_hole": 0.05, "range_of_the_like_atoms'_initial-state_shifts_from_this_one_eV": [-0.13, 0.07], "correction_for_the_hole's_images_already_included_eV": 3.03}}, {"line": "C 1s", "atom": "C3", "which_is": "C in Mo(CO)6 (which has no bond to the surface), bonded to O and Mo", "atoms_like_it_with_itself": 6, "bond_lengths_ang": {"O": [1.14], "Mo": [2.06]}, "height_over_the_clean_face's_outermost_heavy_atom_ang": 2.8, "rerun": "So r²SCAN and HSE06 were run again from r²SCAN's own ground state, which stops sooner, with less of that transfer, and those are the values here. Where a transfer is real, the first value may be the better one. PBEsol's correction for the images takes the new dipole too. At first r²SCAN gave 292.38 eV.", "doubt": "Its energy was slow to settle, probably as electrons drifted into a level that the hole pulls down. So every functional's value may include some or all of that transfer, and a measured line may be split, or lie higher. ", "binding_energy_eV": {"r²SCAN": 292.56, "HSE06": 292.95, "PBEsol": 292.48}, "shifts": [{"from": "free Mo(CO)6's C bonded to O and Mo", "eV": {"r²SCAN": -0.84, "HSE06": -0.81, "PBEsol": -0.92}, "initial-state_part_in_r²SCAN_eV": 0.04, "final-state_part_in_r²SCAN_eV": -0.88}], "in_r²SCAN": {"bader_charge_without_and_with_the_hole_e": [0.91, 0.41], "species'_gain_of_bader_electrons_with_the_hole": 0.06, "range_of_the_like_atoms'_initial-state_shifts_from_this_one_eV": [-0.12, 0.09], "correction_for_the_hole's_images_already_included_eV": 3.16}}], "agreement_of_the_functionals": {"shifts_whose_sign_they_agree_on": 4, "shifts_whose_sign_they_disagree_on": 0, "their_mean_span": "0.14 eV, or 8% of the shifts' mean size"}, "clean_face's_top_atoms'_binding_energies_in_r²SCAN_eV": ["O bonded to H and 2 Hf, 2.6 Å deep: 535.39", "O bonded to H and 2 Hf, 1.3 Å deep: 536.52", "O bonded to H and Hf, 1.5 Å deep: 535.20", "O bonded to 3 Hf, 3.4 Å deep: 534.43", "O bonded to 4 Hf, 3.5 Å deep: 533.94", "O bonded to 4 Hf, 3.2 Å deep: 534.44"], "structure": {"about": "In Å, with z along the outward normal. The atoms with lines are numbered, and the rest of the species and the slab's nearest atoms follow.", "cell_ang": [[11.045, 0.0, 0.0], [-0.301, 10.819, 0.0], [0.0, 0.0, 27.0]], "atoms": ["Mo1 0.00 0.00 0.00", "O2 0.11 1.85 -2.59", "C3 -0.06 -1.08 1.75", "C -0.22 -1.76 -1.06", "O -0.29 -2.76 -1.61", "C 0.07 1.15 -1.69", "C 2.03 -0.26 -0.12", "O 3.16 -0.42 -0.20", "C -2.03 0.29 0.09", "O -3.15 0.51 0.15", "O -0.09 -1.67 2.73", "C 0.29 1.71 1.10", "O 0.47 2.65 1.71", "H 4.00 -1.03 -2.07", "H -4.61 1.90 -1.05", "O 1.01 2.31 -5.38", "O -0.04 -1.14 -4.18", "O 4.52 -1.02 -2.88", "H 2.73 3.35 -1.97", "O -4.95 1.95 -1.95", "O 2.12 -6.62 -3.77", "O -0.22 -4.83 -3.96", "O -1.11 0.88 -5.33", "O -3.05 -4.02 -2.63", "Hf 0.48 -3.07 -4.82", "O -3.40 -0.97 -2.85", "O 2.36 -3.05 -3.71", "Hf 2.93 2.48 -4.41", "O 3.40 2.75 -2.32", "Hf 0.55 -6.52 -5.00", "O -1.73 -2.90 -4.74", "O -1.40 -6.97 -4.77", "H -3.51 -1.91 -2.59", "Hf 0.82 0.22 -5.59", "O 2.64 0.38 -4.49"]}, "run_times": ["the ground state of a slab in VASP, in PBEsol and then r²SCAN and then HSE06, with its answer to a field (118 atoms): 2,047 s on 16 vCPUs (Intel Xeon).", "a core hole of a slab in VASP, in PBEsol and then r²SCAN and then HSE06, 3 runs (118 atoms): 1,390 to 2,013 s each on 16 vCPUs (Intel Xeon).", "a core hole of a slab in VASP, in r²SCAN and then HSE06 (118 atoms): 2,259 s on 16 vCPUs (AMD EPYC)."]}